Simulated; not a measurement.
{"formula": "NiTa2O6", "space_group": "P4_2/mnm", "property": "relaxed structure and ground state", "method": {"name": "PBE+U (U = 6.2 eV on Ni)", "program": "dft", "in_general": "The crystal is relaxed with density functional theory in a plane-wave PAW code, using PBE+U, with spin. That is PBE, a GGA functional, with Dudarev's U of 2.4 eV on V, 2.8 eV on Cr, 3.9 eV on Mn, 3.5 eV on Fe, 3.32 eV on Co, 6.2 eV on Ni, 4.38 eV on Mo and 6.2 eV on W. DFT starts from a learned potential's guess (PET-MAD or PET-OMat) where that lies near the starting structure, and from the starting structure too where the guess goes far. A few collinear magnetic orders are tried wherever a moment survives, and the relaxation keeps the starting symmetry unless such an order, or an order of the orbitals, lowers it. All this is at 0 K, for perfectly ordered crystals, without zero-point energy, spin–orbit coupling or long-range dispersion forces. Each U acts on the metal's d orbitals, made orthogonal to its neighbours' orbitals. The values are those that Wang et al. use (2021, Sci. Rep. 11, 15496), but we refitted V's, Cr's and Fe's to measured enthalpies, since theirs act on other orbitals and are too strong on these. With a U the d electrons can settle in several states, so the DFT code searches for the lowest within the cell. Where its orbitals have less symmetry than the crystal, the atoms are free to follow.", "caveats": ["The reference energies of O₂, F₂, Cl₂ and each metal with a U, and most values of U, were fitted to measured formation enthalpies, which may have included this crystal's."]}, "structure": {"cell": {"a": 4.787, "c": 9.189}, "sites": [["Ni", "2a", 0, 0, 0], ["Ta", "4e", 0, 0, 0.3312], ["O", "4f", 0.3117, 0.3117, 0], ["O", "8j", 0.2963, 0.2963, 0.3239]], "relaxed_in": "PBE+U (U = 6.2 eV on Ni)", "starting_structure": "a measured one from the Crystallography Open Database", "before_relaxation": {"space_group": "P4_2/mnm", "cell": {"a": 4.722, "c": 9.15}, "sites": [["Ni", "2a", 0, 0, 0], ["Ta", "4e", 0, 0, 0.3316], ["O", "4f", 0.307, 0.307, 0], ["O", "8j", 0.297, 0.297, 0.327]]}}, "values": {"volume_Å3_per_atom": 11.7, "density_g_per_cm3": 8.15, "formation_energy_eV_per_atom": -2.782, "band_gap_eV": 2.89, "least_direct_gap_eV": 2.96, "magnetic_order": "antiferromagnetic", "net_spin_moment_μB_per_formula_unit": 0.0, "largest_atomic_spin_moment_μB": 1.73}, "measured": ["Measured at an unlisted temperature: a = 4.722 Å and c = 9.150 Å (Müller-Buschbaum and Wichmann, Zeitschrift für anorganische und allgemeine Chemie, 1986; COD 2002356). The relaxed volume is 3.2% larger. In the measured cell, the relaxed fractional coordinates put every atom within 0.04 Å of its measured place."], "notes_on_the_results": {"notes": ["Relaxed NiTa₂O₆: space group P4_2/mnm, 18 atoms in the primitive cell, 11.70 Å³ per atom, 8.15 g/cm³", "Neighbours: Ni has 6 O (2 at 2.11 and 4 at 2.13 Å) [NiO₆ octahedron, angles 81 to 99°]. Ta has 6 O (2 at 1.98 and 4 at 2.01 Å) [TaO₆ octahedron, angles 79 to 97°]. O1 has 2 Ta at 2.01 Å and 1 Ni at 2.11 Å. O2 has 2 Ta at 1.98 and 2.01 Å and 1 Ni at 2.13 Å. The shortest Ni–Ta distance is 3.04 Å and Ta–Ta 3.10 Å.", "Formation energy: −2.782 eV per atom, from Ni's fitted energy, bcc Ta (space group Im-3m) and O₂'s fitted energy.", "Magnetism: antiferromagnetic, with no net moment. Spins are opposed in half of the Ni–Ni pairs at 4.79 Å and in half at 5.71 Å. The spins form (100) layers 2.4 Å apart, two up and two down. The moments within atomic spheres, whose radii are about 0.4 of each atom's shortest bond and so grow with it, are Ni ±1.73 μB.", "This is the lowest state found from six collinear starts. On the structure relaxed from parallel spins, rougher runs with fewer k-points give the states these energies in meV per Ni, by the share of Ni–Ni pairs that are opposed: this order (half at 4.79 Å and half at 5.71 Å), −2.7; parallel, 0; none at 4.79 Å and half at 5.71 Å, 0.0; none at 4.79 Å and all at 5.71 Å, +0.1; all at 4.79 Å and half at 5.71 Å, +0.1. With the full k-points, and relaxed only where that promised a gain, this state lies 2.6 meV per Ni below parallel spins. This order promised next to none, so its structure is the one to which the parallel start relaxed. The list leaves out the state without moments, which lies at +2419.", "Occupations of the d shells' natural orbitals, out of 1 for each spin, with U = 6.2 eV on Ni: Ni, majority 1.00 × 4, 0.99 and minority 1.00 × 2, 0.99, 0.13, 0.11.", "Band gap (PBE+U): 2.89 eV, indirect. The least direct gap is 2.96 eV. That is in the zone of the magnetic cell, which is twice as large as the crystal's primitive cell and folds its bands."]}, "run_times": {"this_calculation": ["PBE+U single point, 10 runs: from 4 s (18 atoms, 36 k-points, light settings) to 59 s (18 atoms, 192 k-points, spin-polarised) on 4 vCPUs, summing to 3.1 min.", "PBE+U single point (36 atoms, 96 k-points, spin-polarised): 25 s on 16 vCPUs (AMD EPYC).", "PBE+U relaxation (18 atoms, 75 k-points, spin-polarised, 6 steps): 42 s on 4 vCPUs (AMD EPYC).", "PBE+U single point with band energies, 3 runs (36 atoms, 96 k-points, spin-polarised): from 78 s (bands at 54 k-points) to 88 s (bands at 22 k-points) on 16 vCPUs, summing to 4.1 min.", "Together these used 88 vCPU-minutes."]}}